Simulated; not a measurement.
{"formula": "BeSiAsP", "space_group": "I2_12_12_1", "property": "point defect", "of": {"defect": "Be vacancy"}, "method": {"name": "HSE06 supercell at one k-point, with the atoms held where r²SCAN left them after a search in PBEsol, and corrected for its size", "program": "VASP 6.6.1, with our DFT code for the band gap and the permittivities, and pydefect 0.10.1 for the correction"}, "notes": ["Charges from +2 to −2 were calculated, in a supercell of 48 atoms whose images lie 9.8 Å apart. There, at one mean-value k-point, away from Γ, VASP relaxed 30 defect structures with PBEsol, and then, with r²SCAN, the best at each charge that the defect held. A relaxation stops, often at its first step in the second functional, once it is predicted to gain under 4 meV more in the first or 8 meV in the second, and that gain is counted. One that runs out of steps may have up to 50 meV left. The size correction (after Kumagai and Oba) uses a static permittivity of 10.1 to 10.5 by axis.", "The remaining notes are on the crystal's structure and ground state.", "The gap in r²SCAN is typically 20 to 30% too narrow, by our tests."], "caution": "Some of these results are doubtful; see the notes after them.", "values": {"host_band_gap_eV": 1.53, "stable_charges": [2, 0, -1, -2], "further_charges_may_be_stable": true, "transition_levels": [{"charges": "+2/0", "above_valence_band_eV": 0.01, "below_conduction_band_eV": 1.52}, {"charges": "0/-1", "above_valence_band_eV": 0.58, "below_conduction_band_eV": 0.95}, {"charges": "-1/-2", "above_valence_band_eV": 0.94, "below_conduction_band_eV": 0.59}]}, "structure": {"cell": {"a": 5.221, "b": 5.233, "c": 10.416}, "sites": [["Be", "4c", 0, 0.25, 0.119], ["Si", "4c", 0, 0.25, 0.6213], ["As", "4a", 0.7692, 0, 0.25], ["P", "4b", 0.25, 0.0107, 0]], "relaxed_in": "r²SCAN", "starting_structure": "a calculated one from the Open Quantum Materials Database"}, "ground_state": {"method": "r²SCAN", "program": "our DFT code", "energy_above_hull_meV_per_atom": 8, "magnetic_order": "none"}, "notes_on_the_results": {"notes": ["VASP then ran HSE06 on five of the defect's structures and on the perfect cell, with the atoms held. Those are the states that were stable in r²SCAN or might become so, and the hybrid hasn't tested any other charge. The valence-band top is the perfect cell's highest level, moved by r²SCAN's step from its k-point to the true top, and the gap of 1.5 eV is HSE06's by our DFT code.", "As the Fermi level rises through the gap, the defect's charge goes from +2 to 0, then −1, then −2. (+2/0) lies 0.01 eV above the valence-band top and 1.52 eV below the conduction-band bottom. It takes more than one electron at once (negative U), and there the charge +1 lies 0.52 eV higher. (0/−1) lies 0.58 eV above the valence-band top and 0.95 eV below the conduction-band bottom. (−1/−2) lies 0.94 eV above the valence-band top and 0.59 eV below the conduction-band bottom.", "Counting from the valence-band top, the study from r²SCAN's energies, in the same gap, has (+2/0) at 0.20 eV; (0/−1) at 0.34 eV; (−1/−2) at 0.75 eV.", "At a charge of −2, its 2 nearest P (at first 2.19 Å away) move by under 0.05 Å on average, and its 2 nearest As (at first 2.24 Å away) move about 0.15 Å inwards. At a charge of −1, with one unpaired electron and 45% of the atoms' spin on one As and one P, its 2 nearest P (at first 2.19 Å away) move by under 0.05 Å on average, and its 2 nearest As (at first 2.24 Å away) move about 0.15 Å inwards. At a charge of 0, with two unpaired electrons and 54% of the atoms' spin on two As and one P, its 2 nearest P (at first 2.19 Å away) move by under 0.05 Å on average, and its 2 nearest As (at first 2.24 Å away) move about 0.1 Å inwards. At a charge of +2, one As atom nearby moves 1.9 Å, into the empty site, and then has 2 P at 2.40 Å and 1 As at 2.47 Å.", "At a charge of 0 and −1 a carrier has a wide orbital, which in so small a cell gains up to 0.15 eV too much by exchange with itself, so it may be bound that much less.", "At a charge of 0 or above, the vacancy's holes can bond the anions around it in many ways. So further starting structures brought those anions together, or moved one towards the empty site. The most promising new structures, if any, were also relaxed in r²SCAN, and count where it finds them clearly lower. A still lower one isn't ruled out. That near the valence-band top, and at so high a charge, (+2/0) may not lie in the gap at all, given the error of the correction for the cell's size.", "Each charge's spin was chosen at a k-point that splits degenerate levels, and in PBEsol unless another came close there, so a higher one may be the true one. At a charge of +2 it has in effect become As on Be's site beside a vacancy of As. No barrier to that change was calculated, so a plain vacancy may persist, with other levels. Only the nearest neighbours are listed, so longer bonds may be left out.", "The study in r²SCAN has these doubts, which the hybrid hasn't tested. With the Fermi level at the valence-band top, Si on Be's site and a distant vacancy of Si together cost 1.1 eV less, so there this vacancy may turn into such a pair.", "In r²SCAN another spin lay about as low at a charge of 0. The hybrid wasn't run with that spin, so such a charge may be more stable than it seems here.", "Another form of this crystal is 5 meV per atom lower, so this one may be unstable to a distortion that this supercell can't hold."], "on_the_method": {"known_error": "This sort of defect wasn't checked systematically, but donors' levels deeper than 0.1 eV were 0.3 eV from measured ones on average, and anion vacancies' 0.5 eV."}}, "run_times": {"this_property": ["Our DFT code, r²SCAN single point (8 atoms, 72 k-points): 6 s on 4 vCPUs (AMD EPYC).", "Our DFT code, HSE06 single point with band energies, 2 runs (8 atoms, 5×5×5 k-mesh): 47 s (bands at 2 k-points) and 49 s (bands at 1 k-point) on 16 vCPUs (AMD EPYC).", "Our DFT code, r²SCAN single point with band energies (8 atoms, 128 k-points, bands at 4 k-points): 9 s on 4 vCPUs (AMD EPYC).", "Our DFT code, r²SCAN DFPT Γ-point phonons, permittivity and Born charges with their ground state (8 atoms, 144 k-points, 9×9×9 k-mesh for the density and further k-points of its own for the field's response): 36 s on 16 vCPUs (AMD EPYC).", "pydefect, finite-size charge corrections, 28 runs: 2 to 3 s each on 4 vCPUs (AMD EPYC), summing to 60 s.", "Its runs, timed or not, include those on the perfect crystal, and the semilocal search for the defect's structures."]}}